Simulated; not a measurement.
{"formula": "C14H20Cl2N4O4", "space_group": "P-1", "property": "Bader charges", "method": {"name": "r²SCAN+rVV10, with Bader's analysis of the density", "program": "our DFT code", "known_error": "In our tests on over 100 crystals, our DFT code's and VASP's mean charges of an element differed by 0.01 e in the median, and by about 0.3 e at most, in perchlorates, where our DFT code's match a calculation with all the electrons."}, "notes": ["Sites are numbered by element in the order of the structure's list, and are given only where an element's atoms differ by 0.05 e or more.", "A Bader charge is not an oxidation state: in a salt it's usually smaller, and in an alloy it also counts how the atoms share the space.", "Our own script averages the atoms' charges, and gives any maximum of the density on a bond between two like atoms of a non-metal or metalloid to those atoms.", "The remaining notes are on the crystal's structure and ground state.", "In a crystal of molecules, the gap in r²SCAN+rVV10 was typically 35 to 45% narrower than by G₀W₀ in our tests."], "values": {"mean_charges_e": {"C": 0.42, "H": 0.13, "O": -1.02, "N": -0.96, "Cl": -0.23}, "charges_of_unlike_sites_e": {"C1": 1.51, "C2": -0.02, "C3": 0.01, "C4": 0.34, "C5": 0.33, "C6": -0.02, "C7": 0.79, "H1": 0.1, "H2": 0.09, "H3": 0.05, "H4": 0.05, "H5": 0.05, "H6": 0.65, "H7": 0.05, "H8": 0.07, "H9": 0.08, "H10": 0.07, "O1": -1.26, "O2": -0.78, "N1": -1.31, "N2": -0.62}, "mean_basin_volumes_Å3": {"C": 9.1, "H": 5.8, "O": 16.8, "N": 12.6, "Cl": 27.9}}, "structure": {"cell": {"a": 6.106, "b": 7.533, "c": 10.251, "alpha": 100.26, "beta": 89.11, "gamma": 115.36}, "sites": [["C", "2i", 0.0181, 0.4853, 0.3267], ["C", "2i", 0.0867, 0.3547, 0.9844], ["C", "2i", 0.1489, 0.6961, 0.0658], ["C", "2i", 0.2091, 0.3159, 0.6389], ["C", "2i", 0.2046, 0.8153, 0.4664], ["C", "2i", 0.2334, 0.548, 0.0482], ["C", "2i", 0.298, 0.8991, 0.1376], ["H", "2i", 0.1455, 0.623, 0.7356], ["H", "2i", 0.1523, 0.2406, 0.9746], ["H", "2i", 0.1591, 0.1798, 0.679], ["H", "2i", 0.1367, 0.8576, 0.5603], ["H", "2i", 0.2932, 0.3036, 0.5449], ["H", "2i", 0.2702, 0.2811, 0.2729], ["H", "2i", 0.284, 0.9454, 0.4184], ["H", "2i", 0.3391, 0.4425, 0.7092], ["H", "2i", 0.3415, 0.765, 0.4853], ["H", "2i", 0.4131, 0.5832, 0.0885], ["O", "2i", 0.1957, 0.4505, 0.3437], ["O", "2i", 0.3683, 0.2048, 0.244], ["N", "2i", 0.0057, 0.6542, 0.3818], ["N", "2i", 0.2062, 0.0209, 0.1794], ["Cl", "2i", 0.3913, 0.0306, 0.8344]], "relaxed_in": "r²SCAN+rVV10", "starting_structure": "a measured one from the Crystallography Open Database"}, "ground_state": {"method": "r²SCAN+rVV10", "program": "our DFT code", "energy_above_hull_meV_per_atom": 317, "magnetic_order": "none"}, "notes_on_the_results": {"notes": ["The remaining notes are on the crystal's structure and ground state.", "Its volume ends 8% smaller than in the measured structure from which it began. The calculation leaves out thermal and zero-point expansion."]}, "run_times": {"this_property": ["Our DFT code, r²SCAN+rVV10 single point with Bader charges (44 atoms, 100 k-points): 22 s on 16 vCPUs (AMD EPYC)."]}}